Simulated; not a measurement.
{"formula": "CdSe", "space_group": "P6_3mc", "property": "Bader charges", "method": {"name": "r²SCAN+rVV10, with Bader's analysis of the density", "program": "our DFT code", "known_error": "In our tests on over 100 crystals, our DFT code's and VASP's mean charges of an element differed by 0.01 e in the median, and by about 0.3 e at most, in perchlorates, where our DFT code's match a calculation with all the electrons."}, "notes": ["A Bader charge is not an oxidation state: in a salt it's usually smaller, and in an alloy it also counts how the atoms share the space.", "Our own script averages the atoms' charges, and gives any maximum of the density on a bond between two like atoms of a non-metal or metalloid to those atoms."], "caution": "The crystal's structure or ground state is in some doubt; see the notes after the results.", "structure": {"cell": {"a": 4.317, "c": 7.041}, "sites": [["Cd", "2b", "1/3", "2/3", 0], ["Se", "2b", "1/3", "2/3", 0.3759]], "relaxed_in": "r²SCAN+rVV10", "starting_structure": "a measured one from the Crystallography Open Database"}, "values": {"mean_charges_e": {"Cd": 0.82, "Se": -0.82}, "mean_basin_volumes_Å3": {"Cd": 22.1, "Se": 34.7}}, "ground_state": {"method": "r²SCAN+rVV10", "program": "our DFT code", "energy_above_hull_meV_per_atom": 0, "magnetic_order": "none"}, "notes_on_the_results": {"notes": ["The remaining notes are on the crystal's structure and ground state.", "At its size, the gap in r²SCAN+rVV10 is typically 20 to 40% too narrow, by our tests, and can be under half the real one."]}, "run_times": {"this_property": ["Our DFT code, r²SCAN+rVV10 single point with Bader charges (4 atoms, 486 k-points): 6 s on 4 vCPUs (AMD EPYC)."]}}